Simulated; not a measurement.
{"formula": "Ag3PtCl2F6", "space_group": "C2/m", "property": "Bader charges", "method": {"name": "r²SCAN, with Bader's analysis of the density", "program": "our DFT code", "known_error": "In our tests on over 100 crystals, our DFT code's and VASP's mean charges of an element differed by 0.01 e in the median, and by about 0.3 e at most, in perchlorates, where our DFT code's match a calculation with all the electrons."}, "notes": ["Sites are numbered by element in the order of the structure's list, and are given only where an element's atoms differ by 0.05 e or more.", "A Bader charge is not an oxidation state: in a salt it's usually smaller, and in an alloy it also counts how the atoms share the space.", "Our own script averages the atoms' charges, and gives any maximum of the density on a bond between two like atoms of a non-metal or metalloid to those atoms.", "Electrons between the atoms, as in an electride, count as an atom's unless the density has a maximum there.", "The values leave out spin–orbit coupling.", "The remaining notes are on the crystal's structure and ground state.", "Without a U, r²SCAN can turn an insulating oxide or halide with moments into a metal.", "r²SCAN can give a metal moments that are too large, or that the real one lacks, and can choose the wrong order."], "caution": "The crystal's structure or ground state is in some doubt; see the notes after the results.", "structure": {"cell": {"a": 12.825, "b": 6.668, "c": 4.648, "beta": 88.08}, "sites": [["Ag", "2a", 0, 0, 0], ["Ag", "4f", 0.25, 0.25, 0.5], ["Pt", "2d", 0, 0.5, 0.5], ["Cl", "4i", 0.1822, 0, 0.1617], ["F", "4i", 0.3714, 0, 0.7304], ["F", "8j", 0.0667, 0.2885, 0.7168]], "relaxed_in": "r²SCAN", "starting_structure": "a calculated one from the Alexandria database"}, "values": {"mean_charges_e": {"Ag": 0.84, "Pt": 2.03, "Cl": -0.46, "F": -0.61}, "charges_of_unlike_sites_e": {"Ag1": 0.89, "Ag2": 0.82}, "mean_basin_volumes_Å3": {"Ag": 18.5, "Pt": 12.4, "Cl": 25.3, "F": 13.4}}, "ground_state": {"method": "r²SCAN", "program": "our DFT code", "energy_above_hull_meV_per_atom": 0, "magnetic_order": "ferromagnetic", "kind_of_order_is_decided_in_this_method": false}, "notes_on_the_results": {"notes": ["The remaining notes are on the crystal's structure and ground state.", "The magnetic order is undecided, since the lowest states are too close to rank with confidence.", "The ground state's Fermi level lies about 0.6 eV below a gap of about 1.8 eV, with 1 hole between them for every 12 atoms.", "The moments vanish in a run with spin–orbit coupling, so the magnetic order that is given may exist only without it."]}, "run_times": {"this_property": ["Our DFT code, r²SCAN single point with Bader charges (12 atoms, 448 k-points, spin-polarised): 83 s on 16 vCPUs (Intel Xeon)."]}}